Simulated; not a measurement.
{"property": "binding of a point defect to a dislocation", "host": "BAs", "host_structure": "zinc-blende", "dislocation": "90° Shockley partial", "burgers_vector": "1/6⟨112⟩, 1.95 Å long", "line": "⟨110⟩", "glide_plane": "{111}", "core": "B core", "form": "glide set, with the double-period reconstruction", "defect": "Zn in place of B", "series": ["Substitutes for B, and its vacancy, at the 90° Shockley partial (B core; double period) in BAs, by defect", "Zn in place of B at the dislocations of BAs, by dislocation"], "definition": "The defect's energy in the perfect crystal less that at its best place found at the core, each over the same cell without it, so that a positive value means attraction. The defect is defined by the atoms added and removed, and may take any shape. The main value has the Fermi level at the middle of each method's own gap, and on each side the charge that HSE06 makes stable there, among those found. The cores' own bands keep their filling.", "cell": "A periodic cell of 576 atoms, 13.5 Å long along the line, has two straight dislocations of opposite sign, joined by a ribbon of intrinsic stacking fault. Each lies 17 Å from the nearest other, and the cell was strained to cancel its mean stress, except along the line. The two cores are chemically unlike, and can carry opposite charges, which shifts each one's electrostatic potential. One dislocation takes the defect.", "method": "Plane-wave PAW DFT in our DFT code, at 0 K, with no vibrations or spin–orbit coupling. Every run has a cutoff of 330 eV (the middle of its fade, and below the program's default for many elements), with our DFT code's larger frozen core for As, and Gaussian smearing of 0.01 eV. r²SCAN relaxed the structures, at its own lattice. The values in HSE06 and a dielectric-dependent r²SCAN hybrid (10.7% exact exchange, which is 1/ε∞ in r²SCAN) are single points on those. Each supercell's energy follows our DFT code's search for lower electronic states, magnetic ones included. The reference is a perfect supercell of 576 atoms with the same length along the line. Forces are under 0.02 eV/Å, at the k-point (¼, ¼, ¼). Charged cells have Kumagai and Oba's correction, with r²SCAN's static permittivity (a mean of 9.4), and the two cells are aligned by the potential at the atoms farthest from the cores. A charge counts only where our own test finds its carriers bound to the defect, and not spread through the cell or along a core. A carrier that only a hybrid's own relaxation would trap is missed.", "search": "At the core the learned potential PET-MAD made 66 relaxations, from unlike sites and from random leaps. At each charge of the main search another learned potential relaxed 46 starts. DFT relaxed 19 structures: the lowest of those and some sites picked for their strain or bonding, and at other charges its own lowest and some with a bond opened. The perfect crystal was searched likewise, with 3 in DFT.", "known_errors": "This kind of calculation missed its small check against measurements. In Si, r²SCAN binds neutral O 44% and neutral B 90% more strongly than measured, and neutral Au 53% more weakly, though measurements average over sites. A weaker check of sites, mostly against images of nitride alloys, passed with 9 of 10: in eight cases in GaN, AlN and diamond (four from one experiment) r²SCAN puts the solute on the observed side of the core, as its size alone would, and in GaN it picks the dislocation that gathers more Al, but not the one that gathers more Mg. Binding energies in other hosts, and the charge levels, are unchecked. In 15 repeats, a cell with 1.8 times the atoms changed r²SCAN's binding by 0.025 eV (3%) on average, and by up to 0.08 eV (20%) for a charged dopant in GaAs. In 5, a longer line changed it by 0.016 eV (1%) on average. In 29 random cases, two searches from different seeds, one twice as wide and neither with exchanges of atoms, gave main values within 0.05 eV in 25. For a vacancy and an interstitial in SiC they differed by 0.6 and 0.7 eV (19 and 66%). In 6 cases the energy at some charge differed by over 0.1 eV, so the other charges and the levels are less sure. On 67 bindings in 14 semiconductors, r²SCAN in VASP differed by 0.024 eV (2%) on average, and at most by 0.18 eV (43%), for Cu in InP. That leaves out five in which VASP ended in another spin state, and those in which it gave no value. In 58 tests of r²SCAN, PBEsol and RPBE on small cells, these settings gave forces within 0.5% of those at 600 eV with the default cores.", "doubts": ["A charged defect's binding here includes the electrostatic potential of a charged line, which depends on the distance to the other core, and in a real crystal on its screening.", "Some of these results are doubtful; see the notes after them."], "charge": {"at_the_core": -1, "in_the_perfect_crystal": -1}, "binding_energy_eV": {"r²SCAN": 0.71, "HSE06": 0.73, "dielectric-dependent r²SCAN hybrid": 0.71}, "agreement": "All find attraction. They span 0.02 eV, or 3% of their mean size.", "by_charge": {"+3": {"r²SCAN at the core": "leaves holes in a band", "r²SCAN in the perfect crystal": "not calculated"}, "+2": {"r²SCAN at the core": "leaves holes in a band", "r²SCAN in the perfect crystal": "not calculated"}, "+1": {"r²SCAN at the core": "4 As at 2.31–2.40 Å, 0.0 μB", "r²SCAN in the perfect crystal": "leaves holes in a band"}, "0": {"r²SCAN at the core": "4 As at 2.31–2.37 Å, 1.0 μB", "r²SCAN in the perfect crystal": "leaves holes in a band"}, "−1": {"r²SCAN at the core": "4 As at 2.31–2.33 Å, 0.0 μB", "r²SCAN in the perfect crystal": "4 As at 2.26–2.27 Å, 0.0 μB", "binding_eV": {"r²SCAN": 0.71, "HSE06": 0.73}}}, "charge_levels": {"about": "Transitions between the charges that count, in eV above the perfect crystal's valence edge, so with no shallow, hydrogen-like ones. HSE06 has only the charges that r²SCAN makes stable, or nearly so, in or near its gap, at the core or in the crystal. The core's are given only within the window in which the clean core stays neutral, as judged by the clean array's bands and by opening a bond to trap two carriers.", "r²SCAN": {"crystal's_gap": 1.4, "in_the_perfect_crystal": "none found", "window": [0.11, 0.54], "at_the_core": {"+1/0": 0.18}, "binding_eV_with_the_Fermi_level_at_the_window's_ends": [1.19, 0.71]}, "HSE06": {"crystal's_gap": 1.84, "in_the_perfect_crystal": "none found", "window": [0.13, 0.98], "at_the_core": {"+1/0": 0.33, "0/−1": 0.75}, "binding_eV_with_the_Fermi_level_at_the_window's_ends": [1.56, 0.73]}}, "by_place": {"about": "r²SCAN's binding at each unlike place that it relaxed, with the charge −1 there and in the perfect crystal. It leaves out 3 where the defect didn't hold that charge or the other dislocation changed, which may be lower.", "columns": ["x from the core's middle (Å)", "y", "the clean site's volume (% over the crystal's)", "nearest atoms", "binding (eV)"], "rows": [[-0.1, -2.7, 7.9, "4 As at 2.31–2.33 Å", 0.71], [7.9, -8.4, 0.3, "4 As at 2.27 Å", 0.04, "between the dislocations"], [1.9, 2.9, -7.7, "4 As at 2.21–2.26 Å", -1.44]]}, "structures_in_r²SCAN": {"about": "Of the main states. Atoms are given in Å from the guest, with z along the line, and at the core y normal to {111}. The crystal's nearest neighbours are 2.07 Å apart. A Löwdin charge depends on its basis, and suits only a comparison of the two places.", "clean_core": {"period_ang": 6.77, "in_6.77_ang_of_line": {"rings_of_3_4_5_or_7_atoms": {"5": 4, "7": 8}, "atoms_without_their_four_usual_neighbours": {"B bonded to 3 As and 1 B": 4}}, "shortest_and_longest_bonds_ang": {"B–As": [2.0, 2.22], "B–B": [1.79, 1.79]}, "least_and_greatest_bond_angle_deg": [91, 134]}, "at_the_core": {"ang_from_the_core's_middle": 2.7, "side": "away from the extra half-plane (stretched)", "clean_site's_Voronoi_volume_percent_over_the_crystal's": 7.9, "clean_site's_neighbours": {"As": 4}, "electron's_potential_energy_at_the_clean_site_over_the_far_atoms'_eV": 0.03, "nearest_atoms": "4 As at 2.31–2.33 Å", "ang_off_its_site": 0.08, "host_atoms_that_moved_over_0.3_bonds": 0, "Lowdin_charge_e": 1.28, "moment_added_to_the_cell_muB": 0.0, "charge_correction_eV": 0.09, "atoms": ["Zn 0.00 0.00 0.00", "As 1.24 -0.75 -1.80", "As -0.61 2.21 -0.35", "As -2.17 -0.81 0.08", "As 1.26 -0.78 1.79", "B 0.73 2.90 1.02", "B 0.25 -0.01 3.38", "B 0.25 0.00 -3.44", "B 1.12 -2.84 -1.67", "B -3.09 -0.06 -1.62", "B -1.98 -2.88 0.07", "B 1.13 -2.86 1.75", "B -3.06 -0.06 1.80", "B 3.22 -0.06 -1.64", "B 3.26 -0.08 1.79"]}, "in_the_perfect_crystal": {"nearest_atoms": "4 As at 2.26–2.27 Å", "ang_off_its_site": 0.0, "host_atoms_that_moved_over_0.3_bonds": 0, "Lowdin_charge_e": 1.3, "moment_added_to_the_cell_muB": 0.0, "charge_correction_eV": 0.1, "atoms": ["Zn 0.00 0.00 0.00", "As 1.07 -0.76 1.84", "As 1.07 -0.76 -1.84", "As 0.00 2.27 0.00", "As -2.14 -0.76 0.00", "B 0.02 -0.02 -3.43", "B 0.02 -0.01 3.43", "B -2.99 -0.01 -1.71", "B -2.99 -0.01 1.71", "B -0.98 2.82 -1.71", "B -0.98 2.82 1.71", "B 1.97 2.82 0.00", "B -2.00 -2.80 0.00", "B 2.98 -0.01 -1.73", "B 2.98 -0.01 1.73", "B 1.01 -2.80 -1.73", "B 1.01 -2.80 1.73"]}}, "notes_on_the_results": {"doubts": ["In r²SCAN the clean cell would itself take up charge at that Fermi level, so the neutral line isn't the true reference there."]}, "run_times": ["r²SCAN relaxation of the host alone in the dipole's cell, with a search for lower electronic states, in our DFT code (576 atoms): 20 s on one H100.", "a search of a defect's sites and shapes, with the learned potential PET-MAD, 2 runs (576 atoms): 215 to 362 s each on 16 vCPUs (AMD EPYC 9755, Intel Xeon).", "r²SCAN relaxation of the defect in the dipole's cell, with a search for lower electronic states, in our DFT code, 19 runs (576 atoms): 24 to 115 s each on one H100.", "relaxations with a learned potential, and not DFT, 8 runs (576 atoms): 4 to 11 s each on one shared H100.", "HSE06 single point of the defect in the dipole's cell, with a search for lower electronic states, in our DFT code, 3 runs (576 atoms): 35 to 43 s each on one H100.", "HSE06 single point of the host alone in the dipole's cell, with a search for lower electronic states, in our DFT code (576 atoms): 34 s on one H100.", "r²SCAN relaxation of carriers that the clean core traps, in the dipole's cell, with a search for lower electronic states, in our DFT code, 2 runs (576 atoms): 23 to 40 s each on one H100.", "dielectric-dependent r²SCAN hybrid single point of the defect in the dipole's cell, with a search for lower electronic states, in our DFT code (576 atoms): 51 s on one H100.", "dielectric-dependent r²SCAN hybrid single point of the host alone in the dipole's cell, with a search for lower electronic states, in our DFT code (576 atoms): 42 s on one H100.", "r²SCAN relaxation of the host alone in the perfect supercell, with a search for lower electronic states, in our DFT code (576 atoms): 20 s on one H100.", "r²SCAN relaxation of the defect in the perfect supercell, with a search for lower electronic states, in our DFT code, 3 runs (576 atoms): 20 to 38 s each on one H100.", "HSE06 single point of the defect in the perfect supercell, with a search for lower electronic states, in our DFT code (576 atoms): 42 s on one H100.", "HSE06 single point of the host alone in the perfect supercell, with a search for lower electronic states, in our DFT code (576 atoms): 38 s on one H100.", "dielectric-dependent r²SCAN hybrid single point of the defect in the perfect supercell, with a search for lower electronic states, in our DFT code (576 atoms): 49 s on one H100.", "dielectric-dependent r²SCAN hybrid single point of the host alone in the perfect supercell, with a search for lower electronic states, in our DFT code (576 atoms): 47 s on one H100."]}